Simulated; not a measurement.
{"material": "amorphous Ti₀.₉Hf₀.₁O₂ on monolayer MoS₂", "family": "amorphous insulators on monolayer channels", "design": {"channel": "MoS2", "host": "Ti", "guest": "Hf", "share": 0.1, "nitrogen": 0}, "what": "one periodic stack of amorphous Ti₀.₉Hf₀.₁O₂ and monolayer MoS₂, with two interfaces", "formula": "Hf4Mo12Ti34H8O80S24", "method": "A stack is periodic, with one perfect trigonal prismatic sheet of 12 formula units between the two faces of a film of the insulator. The film was melted and quenched alone by the learned potential PET-MAD, with every mass set to 25 u, and four hydrogens on each face, which extra anions balance (two H₂O in an oxide). Restraints kept it within 21 Å, the anions apart, and each hydrogen on an anion near its face. That potential, with D3's dispersion, laid the sheet on the film and set the stack's height. Then r²SCAN+rVV10 relaxed its atoms for up to about eight steps at Γ, and r²SCAN at one other k-point lined up the sheet and the film's middle by the potentials at their atoms. The insulator's edges are medians over 6 cells of the glass alone, which PET-MAD quenched and r²SCAN relaxed. They are from PBE0 with 1/ε∞ of exact exchange, in one snapshot of PET-MAD's zero-point and 300 K vibrations. The sheet is cut from the 2H crystal, as r²SCAN+rVV10 relaxes that. Its edges are the free sheet's in HSE06, each moved as spin–orbit coupling moves r²SCAN's. The code is our DFT code, but for the crystal, the spin–orbit shifts and the glass's ε∞, which are VASP's.", "check_against_measurements": {"summary": "This method failed its check, against 20 barriers for holes by photoemission on MoS₂ and WS₂ of one or more layers. A change of insulator was 1.31 eV off (root mean square), where 0.5 was allowed and predicting no change gives 1.28. The values were 1.0 eV off, and the worst, one each of TiO₂ and ZnO, 2.5 eV. Three changes of channel on silica were 0.95 eV off, against 0.57. Six conduction edges by internal photoemission were from 0.4 eV too low to 1.4 eV too high. These figures are from before hydrogen was tethered to the anions in the melt. The channel's gap, which the barrier for electrons subtracts, is unchecked, as are the density, the permittivity and the bonds.", "properties": {}}, "caveats": ["The barriers rest on the dipoles of the film's faces, which the potential and the assumed amount of hydrogen set, and the standard errors leave that out. The potential feels no long-range field, and nothing keeps a film unpolarised. So a stack's barriers are for the film's middle, between faces whose own can differ by 2 eV. An insulator that is grown on a sheet may meet it quite differently, and its screening of the sheet's gap isn't included.", "A stack has a gap if r²SCAN gives it over 0.3 eV at its one k-point. The others are averaged in, and the mean is unsound if they are the majority.", "By our own rule, a cell is partly crystallised if its cations' strongest Bragg peak is over half a perfect crystal's. Glassy ones have 0.15 to 0.4 of it, and some lie between.", "The hybrid's gaps of these glasses can miss those of real films by about 2 eV either way. Silica's is 9.9 eV against a measured 8.9 (Afanas'ev and Stesmans, 2000).", "The quick quench leaves defects in some films, such as molecules of water, or silicon with under four anions."], "against_photoemission": "This very pair wasn't compared. In the check's TiO₂ on monolayer MoS₂, the barrier for holes is within 0.1 eV of one group's measured value. In the check's TiO₂ on multilayer MoS₂, the barrier for holes is 2.49 eV above one group's measured value. Those two groups' measurements conflict by about 2.5 eV, once the calculated change with thickness is allowed for. This design may miss by another amount.", "this_stack": {"electron_barrier_ev": 0.374, "hole_barrier_ev": 2.209, "r2scan_gap_at_one_k_point_ev": 1.625}, "mean_of_all_stacks": {"electron_barrier_ev": 0.544, "hole_barrier_ev": 2.038, "percent_with_a_gap": 100.0}, "partly_crystallised": false, "strongest_bragg_peak_of_the_cations": 0.276, "closest_pair_across_without_hydrogen": {"atoms": "S–O", "angstrom": 2.79}, "hydrogens_on_no_anion": 0, "oxygens_with_two_or_more_hydrogens": 2, "quench_ps": 15.0, "structure_from_learned_potential": {"lattice_angstrom": [[11.0, 0.0, 0.0], [-5.5, 9.526, 0.0], [0.0, 0.0, 23.143]], "sites_fractional": [["Mo", 0.1415, 0.633, 0.0693], ["S", 0.8068, 0.2978, 0.0024], ["S", 0.8071, 0.301, 0.1371], ["Mo", 0.3079, 0.9679, 0.0704], ["S", 0.9747, 0.6338, 0.0017], ["S", 0.973, 0.6304, 0.1342], ["Mo", 0.1404, 0.1341, 0.071], ["S", 0.8054, 0.8, 0.0039], ["S", 0.8089, 0.8008, 0.138], ["Mo", 0.3054, 0.4648, 0.0728], ["S", 0.9738, 0.1332, 0.0038], ["S", 0.9741, 0.1351, 0.1381], ["Mo", 0.4736, 0.8003, 0.0721], ["S", 0.1421, 0.4654, 0.0036], ["S", 0.138, 0.4672, 0.138], ["Mo", 0.4734, 0.2998, 0.071], ["S", 0.1414, 0.9687, 0.0032], ["S", 0.1397, 0.9664, 0.1372], ["Mo", 0.64, 0.6329, 0.0717], ["S", 0.3069, 0.3009, 0.0046], ["S", 0.3069, 0.2984, 0.139], ["Mo", 0.8073, 0.9674, 0.0713], ["S", 0.4703, 0.6305, 0.0067], ["S", 0.4739, 0.6337, 0.1396], ["Mo", 0.6402, 0.1337, 0.0706], ["S", 0.3101, 0.8016, 0.0032], ["S", 0.3052, 0.8004, 0.1379], ["Mo", 0.806, 0.4649, 0.0686], ["S", 0.4745, 0.1347, 0.0034], ["S", 0.4739, 0.1338, 0.1379], ["Mo", 0.974, 0.8002, 0.0696], ["S", 0.6379, 0.467, 0.0033], ["S", 0.6421, 0.4664, 0.1377], ["Mo", 0.9736, 0.2999, 0.0704], ["S", 0.6398, 0.9659, 0.0044], ["S", 0.6412, 0.9688, 0.1387], ["Ti", 0.9419, 0.432, 0.6234], ["Ti", 0.2362, 0.7532, 0.766], ["O", 0.4979, 0.6342, 0.6482], ["O", 0.3401, 0.7838, 0.2943], ["Ti", 0.6476, 0.9508, 0.401], ["O", 0.7245, 0.8145, 0.694], ["O", 0.6657, 0.6054, 0.5461], ["Ti", 0.6444, 0.177, 0.3322], ["Ti", 0.7875, 0.9678, 0.5347], ["O", 0.9875, 0.3645, 0.5522], ["O", 0.1089, 0.5574, 0.7813], ["O", 0.6155, 0.1497, 0.7083], ["O", 0.3873, 0.4489, 0.8112], ["O", 0.9504, 0.9259, 0.7408], ["O", 0.519, 0.035, 0.3877], ["O", 0.7511, 0.2928, 0.6035], ["O", 0.0916, 0.1014, 0.6627], ["Hf", 0.7836, 0.2555, 0.5099], ["Ti", 0.8923, 0.1022, 0.3249], ["O", 0.5173, 0.7649, 0.4141], ["Ti", 0.1717, 0.8805, 0.4434], ["O", 0.5346, 0.1702, 0.8081], ["O", 0.0681, 0.9873, 0.4452], ["O", 0.3174, 0.3803, 0.6862], ["O", 0.8093, 0.4679, 0.5135], ["Ti", 0.5346, 0.7872, 0.7055], ["O", 0.5647, 0.9085, 0.6456], ["O", 0.78, 0.8424, 0.4786], ["O", 0.285, 0.6321, 0.5875], ["O", 0.5829, 0.2909, 0.3734], ["O", 0.5776, 0.7336, 0.8953], ["Ti", 0.002, 0.3925, 0.7514], ["O", 0.5618, 0.4565, 0.459], ["Hf", 0.5807, 0.6553, 0.4757], ["Ti", 0.1378, 0.144, 0.4926], ["O", 0.0036, 0.561, 0.3394], ["Ti", 0.6127, 0.4786, 0.3718], ["O", 0.3367, 0.9521, 0.7344], ["O", 0.8118, 0.8406, 0.8466], ["O", 0.4831, 0.3459, 0.5832], ["O", 0.3657, 0.5598, 0.4829], ["Ti", 0.0007, 0.6238, 0.514], ["O", 0.7145, 0.6669, 0.4028], ["O", 0.0393, 0.2498, 0.3637], ["Ti", 0.9263, 0.6584, 0.3125], ["O", 0.2435, 0.7874, 0.3995], ["O", 0.51, 0.0956, 0.2803], ["O", 0.0918, 0.4386, 0.6697], ["O", 0.0949, 0.7874, 0.7639], ["O", 0.8334, 0.9612, 0.3811], ["Ti", 0.1394, 0.0281, 0.3146], ["O", 0.3954, 0.9521, 0.5913], ["Ti", 0.6858, 0.1114, 0.6433], ["O", 0.5864, 0.2354, 0.4915], ["Ti", 0.6755, 0.7009, 0.6158], ["Ti", 0.7746, 0.7716, 0.7698], ["O", 0.1213, 0.8699, 0.6388], ["Ti", 0.5348, 0.839, 0.8326], ["O", 0.2445, 0.3857, 0.5854], ["O", 0.3884, 0.8147, 0.4966], ["Ti", 0.6197, 0.4142, 0.5261], ["O", 0.8422, 0.2725, 0.7943], ["O", 0.2287, 0.9615, 0.271], ["O", 0.333, 0.6814, 0.7087], ["O", 0.992, 0.5976, 0.5944], ["O", 0.9696, 0.718, 0.4484], ["Ti", 0.3113, 0.682, 0.4364], ["O", 0.3376, 0.1249, 0.6577], ["O", 0.4578, 0.4782, 0.3554], ["Hf", 0.1541, 0.964, 0.7155], ["O", 0.1302, 0.8191, 0.5266], ["O", 0.6882, 0.021, 0.3247], ["O", 0.2415, 0.4327, 0.2834], ["Ti", 0.4547, 0.1552, 0.7377], ["Ti", 0.7293, 0.4835, 0.7094], ["O", 0.2204, 0.1252, 0.5587], ["Ti", 0.1847, 0.4497, 0.5255], ["O", 0.3175, 0.2375, 0.4381], ["O", 0.3259, 0.0205, 0.4835], ["Ti", 0.4336, 0.813, 0.5693], ["O", 0.5516, 0.3511, 0.7199], ["O", 0.7087, 0.0723, 0.5624], ["O", 0.9907, 0.7217, 0.2416], ["O", 0.9921, 0.8376, 0.3482], ["O", 0.5893, 0.7851, 0.5485], ["Ti", 0.884, 0.8276, 0.417], ["O", 0.1535, 0.3162, 0.4692], ["O", 0.5766, 0.7139, 0.7818], ["Ti", 0.2394, 0.9611, 0.5822], ["Ti", 0.6681, 0.125, 0.7939], ["O", 0.2757, 0.0206, 0.3765], ["O", 0.098, 0.2963, 0.7685], ["Hf", 0.2557, 0.3543, 0.3815], ["O", 0.7309, 0.0674, 0.4601], ["O", 0.3531, 0.7887, 0.8298], ["O", 0.7371, 0.5926, 0.6496], ["O", 0.7717, 0.6099, 0.7686], ["O", 0.9854, 0.0442, 0.2812], ["O", 0.8444, 0.2734, 0.318], ["O", 0.8441, 0.1271, 0.6731], ["O", 0.8356, 0.8938, 0.6002], ["O", 0.6401, 0.0126, 0.8604], ["O", 0.2431, 0.2108, 0.3234], ["O", 0.2058, 0.5155, 0.3864], ["Ti", 0.4329, 0.1592, 0.4336], ["O", 0.136, 0.5855, 0.4867], ["Ti", 0.9924, 0.4013, 0.3713], ["O", 0.5891, 0.9358, 0.7601], ["Ti", 0.3589, 0.9485, 0.3205], ["O", 0.8703, 0.4354, 0.7006], ["Ti", 0.2684, 0.3161, 0.7617], ["Ti", 0.3187, 0.2613, 0.6212], ["O", 0.2749, 0.151, 0.7649], ["O", 0.7386, 0.5388, 0.3112], ["O", 0.8914, 0.3496, 0.4342], ["O", 0.9674, 0.099, 0.5234], ["Ti", 0.9106, 0.0008, 0.6715], ["Ti", 0.2853, 0.5278, 0.6513], ["H", 0.2593, 0.3726, 0.2587], ["H", 0.2624, 0.7002, 0.311], ["H", 0.0871, 0.7995, 0.2386], ["H", 0.3152, 0.5275, 0.2755], ["H", 0.4636, 0.5401, 0.7976], ["H", 0.6808, 0.7717, 0.8847], ["H", 0.8978, 0.9238, 0.8568], ["H", 0.529, 0.633, 0.889]]}, "structure_after_r2scan": {"lattice_angstrom": [[11.0, 0.0, 0.0], [-5.5, 9.526, 0.0], [0.0, 0.0, 23.143]], "sites_fractional": [["Mo", 0.0715, 0.5741, 0.0745], ["S", 0.738, 0.2398, 0.0064], ["S", 0.738, 0.2412, 0.1417], ["Mo", 0.2386, 0.908, 0.0745], ["S", 0.9055, 0.5743, 0.0064], ["S", 0.9021, 0.571, 0.1406], ["Mo", 0.0713, 0.0746, 0.0746], ["S", 0.7388, 0.7407, 0.0076], ["S", 0.7392, 0.741, 0.1423], ["Mo", 0.2376, 0.4071, 0.0756], ["S", 0.9046, 0.0741, 0.007], ["S", 0.9044, 0.0748, 0.142], ["Mo", 0.405, 0.7412, 0.075], ["S", 0.0724, 0.4077, 0.0073], ["S", 0.0702, 0.4075, 0.1425], ["Mo", 0.4048, 0.2408, 0.0746], ["S", 0.072, 0.9081, 0.007], ["S", 0.0714, 0.9083, 0.1414], ["Mo", 0.5718, 0.5739, 0.0749], ["S", 0.238, 0.2415, 0.0075], ["S", 0.2382, 0.2401, 0.1427], ["Mo", 0.7382, 0.9076, 0.0747], ["S", 0.4033, 0.5727, 0.0084], ["S", 0.4055, 0.5746, 0.1427], ["Mo", 0.5716, 0.0742, 0.0744], ["S", 0.2391, 0.7412, 0.0071], ["S", 0.2381, 0.741, 0.1421], ["Mo", 0.7374, 0.4066, 0.0734], ["S", 0.4051, 0.0745, 0.0069], ["S", 0.4054, 0.0744, 0.1419], ["Mo", 0.9053, 0.7405, 0.0744], ["S", 0.5703, 0.4075, 0.0067], ["S", 0.5723, 0.407, 0.1419], ["Mo", 0.9047, 0.241, 0.0743], ["S", 0.5712, 0.9072, 0.0073], ["S", 0.572, 0.9083, 0.1424], ["Ti", 0.9625, 0.4509, 0.6225], ["Ti", 0.2617, 0.7762, 0.7665], ["O", 0.5161, 0.6527, 0.6462], ["O", 0.3724, 0.8079, 0.2934], ["Ti", 0.6725, 0.9697, 0.399], ["O", 0.7416, 0.8304, 0.6919], ["O", 0.6865, 0.6247, 0.5442], ["Ti", 0.6674, 0.1974, 0.3307], ["Ti", 0.8061, 0.9846, 0.5325], ["O", 0.0092, 0.3827, 0.5511], ["O", 0.132, 0.5779, 0.7794], ["O", 0.6362, 0.1676, 0.7072], ["O", 0.404, 0.4683, 0.8113], ["O", 0.9664, 0.9389, 0.7399], ["O", 0.5428, 0.0572, 0.3866], ["O", 0.7737, 0.3114, 0.6028], ["O", 0.1098, 0.1151, 0.6624], ["Hf", 0.8037, 0.2722, 0.5093], ["Ti", 0.9153, 0.1224, 0.3228], ["O", 0.5381, 0.7835, 0.4121], ["Ti", 0.1977, 0.9021, 0.4426], ["O", 0.5528, 0.1873, 0.8064], ["O", 0.0917, 0.008, 0.4421], ["O", 0.3367, 0.3981, 0.6856], ["O", 0.833, 0.4878, 0.5129], ["Ti", 0.5519, 0.8047, 0.7047], ["O", 0.5854, 0.9281, 0.6449], ["O", 0.8002, 0.8604, 0.4758], ["O", 0.3033, 0.6452, 0.5847], ["O", 0.6049, 0.3118, 0.3722], ["O", 0.556, 0.7138, 0.895], ["Ti", 0.0236, 0.4128, 0.75], ["O", 0.5851, 0.4756, 0.4571], ["Hf", 0.6013, 0.6725, 0.4731], ["Ti", 0.159, 0.1618, 0.4913], ["O", 0.0137, 0.5798, 0.3476], ["Ti", 0.6349, 0.4987, 0.3678], ["O", 0.3588, 0.9688, 0.7321], ["O", 0.7965, 0.8698, 0.8415], ["O", 0.5036, 0.3643, 0.5818], ["O", 0.3865, 0.576, 0.4798], ["Ti", 0.0239, 0.6451, 0.5135], ["O", 0.7373, 0.6848, 0.4005], ["O", 0.0606, 0.2675, 0.3628], ["Ti", 0.9471, 0.6743, 0.3096], ["O", 0.2677, 0.8087, 0.3979], ["O", 0.5312, 0.1174, 0.2795], ["O", 0.1112, 0.4552, 0.6687], ["O", 0.1222, 0.8135, 0.7698], ["O", 0.8558, 0.9805, 0.3789], ["Ti", 0.1608, 0.0457, 0.3133], ["O", 0.4101, 0.9634, 0.5911], ["Ti", 0.7081, 0.129, 0.6427], ["O", 0.6105, 0.2561, 0.4904], ["Ti", 0.6943, 0.7187, 0.614], ["Ti", 0.7873, 0.7883, 0.7672], ["O", 0.1391, 0.882, 0.6418], ["Ti", 0.5722, 0.8608, 0.8326], ["O", 0.2644, 0.4018, 0.5844], ["O", 0.4067, 0.8289, 0.4954], ["Ti", 0.6429, 0.435, 0.5241], ["O", 0.8627, 0.2928, 0.7926], ["O", 0.249, 0.9765, 0.2705], ["O", 0.3514, 0.6997, 0.7058], ["O", 0.0173, 0.618, 0.5936], ["O", 0.9937, 0.7417, 0.4476], ["Ti", 0.3329, 0.699, 0.4334], ["O", 0.3555, 0.1412, 0.6562], ["O", 0.4786, 0.4994, 0.3546], ["Hf", 0.1731, 0.982, 0.7172], ["O", 0.152, 0.8412, 0.5267], ["O", 0.7108, 0.0426, 0.3234], ["O", 0.2591, 0.4449, 0.2825], ["Ti", 0.4767, 0.174, 0.7359], ["Ti", 0.7501, 0.5038, 0.7091], ["O", 0.2407, 0.1411, 0.5577], ["Ti", 0.204, 0.4677, 0.5244], ["O", 0.3394, 0.2561, 0.4374], ["O", 0.3527, 0.0396, 0.4815], ["Ti", 0.4515, 0.8278, 0.5679], ["O", 0.5722, 0.3698, 0.7182], ["O", 0.7315, 0.0911, 0.5621], ["O", 0.0327, 0.7206, 0.2408], ["O", 0.0084, 0.8527, 0.3443], ["O", 0.6102, 0.8037, 0.5467], ["Ti", 0.907, 0.8449, 0.4152], ["O", 0.1737, 0.3334, 0.4682], ["O", 0.5858, 0.7208, 0.7765], ["Ti", 0.256, 0.977, 0.5853], ["Ti", 0.6894, 0.1437, 0.7942], ["O", 0.298, 0.0398, 0.3754], ["O", 0.118, 0.3141, 0.7664], ["Hf", 0.2774, 0.3721, 0.3809], ["O", 0.7497, 0.0811, 0.4604], ["O", 0.3897, 0.8101, 0.8258], ["O", 0.7559, 0.6093, 0.6484], ["O", 0.7908, 0.6291, 0.7688], ["O", 0.0095, 0.0653, 0.2795], ["O", 0.8676, 0.2958, 0.3167], ["O", 0.8664, 0.1454, 0.6731], ["O", 0.8538, 0.9093, 0.5987], ["O", 0.662, 0.0362, 0.861], ["O", 0.2654, 0.2278, 0.3237], ["O", 0.2251, 0.5336, 0.3852], ["Ti", 0.4572, 0.1806, 0.4319], ["O", 0.1559, 0.604, 0.4849], ["Ti", 0.0108, 0.4181, 0.3713], ["O", 0.6279, 0.9588, 0.7599], ["Ti", 0.3825, 0.9683, 0.32], ["O", 0.8914, 0.4567, 0.6996], ["Ti", 0.2885, 0.3344, 0.761], ["Ti", 0.3395, 0.28, 0.619], ["O", 0.2953, 0.1691, 0.764], ["O", 0.7576, 0.5579, 0.3063], ["O", 0.9091, 0.3596, 0.4339], ["O", 0.9885, 0.114, 0.5225], ["Ti", 0.929, 0.0164, 0.6701], ["Ti", 0.3057, 0.5451, 0.6504], ["H", 0.259, 0.3716, 0.2589], ["H", 0.297, 0.7176, 0.3064], ["H", 0.1243, 0.8072, 0.2407], ["H", 0.3438, 0.5305, 0.2719], ["H", 0.4764, 0.5592, 0.7941], ["H", 0.6539, 0.7368, 0.8967], ["H", 0.88, 0.9505, 0.8558], ["H", 0.4996, 0.6159, 0.8836]]}, "definitions": "The barrier for holes is the channel's valence edge less the insulator's, and that for electrons is the insulator's conduction edge less the channel's. By our own rule, the glass's valence edge passes over one filled level for every 20 anions, which in oxides usually puts it 0.2 to 0.7 eV under the highest, and with nitrogen can put it further. Its conduction edge passes over up to as many empty levels that are spread over fewer than ten atoms.", "run_times": ["r²SCAN and HSE06 on the channel in our DFT code, 2 runs (3 to 12 atoms): 8 to 30 s each on 16 vCPUs (AMD EPYC, Intel Xeon).", "melt, quench and vibrations of the glass with PET-MAD, 6 runs (102 atoms): 2,514 to 2,715 s each on 4 vCPUs (AMD EPYC).", "r²SCAN relaxation of the glass in our DFT code, 6 runs (102 atoms): 183 to 696 s each on 16 vCPUs (AMD EPYC, Intel Xeon).", "levels of the glass in our DFT code, once with HSE06 and twice with dielectric-dependent PBE0, 6 runs (102 atoms): 294 to 531 s each on 16 vCPUs (AMD EPYC, Intel Xeon).", "melt and quench of the film with PET-MAD, 16 runs (126 atoms): 794 to 2,657 s each on 4 vCPUs (AMD EPYC, Intel Xeon).", "relaxation of the sheet on the film with PET-MAD and D3, 16 runs (162 atoms): 258 to 628 s each on 4 vCPUs (AMD EPYC, Intel Xeon).", "r²SCAN+rVV10 relaxation of the stack in our DFT code, 16 runs (162 atoms): 73 to 143 s each on 16 vCPUs (AMD EPYC, Intel Xeon)."]}